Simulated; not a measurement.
{"formula": "CsRbKH3", "space_group": "P2_1/m", "property": "band gap", "method": {"name": "HSE06, without phonons or spin–orbit coupling, but for the values that name the coupling", "program": "dft", "known_error": "In our tests on 150 semiconductors to which it gave 1 to 4 eV, HSE06 missed the measured gap by 0.3 eV on average, and was up to about 1 eV too narrow in ionic ones."}, "notes": ["Coordinates of k are in the reciprocal axes of the conventional cell."], "values": {"band_gap_eV": 3.81, "gap_type": "direct", "valence_top_at": "zone-boundary point k = (0, 0, 0.5)", "conduction_bottom_at": "zone-boundary point k = (0, 0, 0.5)", "least_direct_gap_eV": 3.81, "band_gap_with_spin_orbit_eV": 3.81}, "structure": {"cell": {"a": 7.214, "b": 4.17, "c": 10.833, "beta": 101.89}, "sites": [["Cs", "2e", 0.1527, 0.25, 0.1902], ["Rb", "2e", 0.7373, 0.25, 0.4559], ["K", "2e", 0.3655, 0.25, 0.8572], ["H", "2e", 0.0601, 0.25, 0.6656], ["H", "2e", 0.5442, 0.25, 0.664], ["H", "2e", 0.7286, 0.25, 0.0133]], "relaxed_in": "r²SCAN+rVV10", "starting_structure": "a calculated one from the Alexandria database"}, "ground_state": {"method": "r²SCAN+rVV10", "program": "dft", "energy_above_hull_meV_per_atom": 21, "band_gap_eV": 3.14, "magnetic_order": "none"}, "notes_on_the_results": {"notes": ["Spin–orbit coupling doesn't change the gap in r²SCAN on this structure, and so is taken not to change HSE06's."]}, "run_times": {"this_property": ["HSE06 single point with band energies (12 atoms, 18 k-points, bands at 8 k-points): 17 s on 16 vCPUs (Intel Xeon).", "r²SCAN single point, 2 runs (12 atoms): 9 s (36 k-points) and 10 s (120 k-points) on 4 vCPUs.", "r²SCAN single point with band energies (12 atoms, 36 k-points, bands at 88 k-points): 8 s on 16 vCPUs (Intel Xeon).", "r²SCAN single point with band energies, 2 runs (12 atoms, 36 k-points): 7 s (bands at 17 k-points) and 10 s (bands at 20 k-points) on 4 vCPUs.", "r²SCAN+SOC single point with band energies (12 atoms, 36 k-points, with a search for the band edges over many further k-points): 10 s on 16 vCPUs (AMD EPYC).", "Together these used 12 vCPU-minutes.", "Of these, the runs added for a study of the band edges with spin–orbit coupling (methods run: r²SCAN, r²SCAN+SOC) used 7.2 vCPU-minutes.", "A calculation may also rest on runs that weren't added for it."]}}